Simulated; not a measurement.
{"formula": "Sr6PtAg2", "space_group": "P2_1/c", "property": "relaxed structure and formation energy", "method": {"name": "r²SCAN", "program": "our DFT code", "known_error": "On alloys and other crystals with few anions or none in our tests, it missed measured formation enthalpies by 0.05 eV per atom and volumes by 1.5% on average. Its competing phases and elements may have used any of our builds. Put on one zero, their energies agreed within 0.13 meV per atom in nine of ten, but about one magnetic run in fifty ended in another state."}, "notes": ["A learned potential took the relaxation's first steps, and DFT finished it. No distortion of lower symmetry was looked for, except any that an order of spins or orbitals brings, so the crystal may be unstable against one.", "The values with spin–orbit coupling rest on a further run, with no atom moved. All the others leave it out. In our tests on six compounds, our DFT code and VASP differed by 0.01 eV per atom on average in the coupling's effect on the formation energy.", "The hull is built from a list of measured and predicted phases of these elements, in the same method. Most of those were relaxed by a learned potential and then loosely by DFT, which in a few left the potential's cell as it was.", "In our tests the cohesive energies of 22 transition metals missed by 0.4 eV per atom on average, and a compound carries its elements' errors in proportion.", "The states at the Fermi level are averaged over about 0.1 eV.", "A label such as Sr1 counts that element's sites, in the structure's order.", "The formation energy is relative to fcc Sr (ferromagnetic in r²SCAN, unlike the real metal; the moments lower that metal by about 8 meV per Sr atom), fcc Pt and fcc Ag.", "Our list of phases has no other structure of this formula, so none was compared."], "values": {"formation_energy_eV_per_atom": -0.367, "energy_above_hull_meV_per_atom": 22, "cohesive_energy_eV_per_atom": 2.83, "band_gap_eV": 0.0, "states_at_fermi_level_per_eV_per_atom": 0.63, "unenhanced_sommerfeld_coefficient_mJ_per_K2_per_mol_of_atoms": 1.48, "density_g_per_cm3": 4.42, "volume_Å3_per_atom": 39.06, "magnetic_order": "none", "formation_energy_with_spin_orbit_eV_per_atom": -0.351, "band_gap_with_spin_orbit_eV": 0.0, "states_at_fermi_level_with_spin_orbit_per_eV_per_atom": 0.62, "dimensions_of_bonding": 3, "is_polar": false, "nearest_neighbours_Å": {"Sr–Pt": 2.94, "Sr–Ag": 3.27}, "neighbours": {"Sr1": "1 Pt at 2.99 Å and 3 Ag (1 at 3.34, 1 at 3.45 and 1 at 3.88 Å)", "Sr2": "1 Pt at 2.94 Å and 3 Ag (1 at 3.31, 1 at 3.41 and 1 at 3.93 Å)", "Sr3": "1 Pt at 2.96 Å and 2 Ag at 3.27 and 3.32 Å", "Pt": "6 Sr (2 at 2.94, 2 at 2.96 and 2 at 2.99 Å) [octahedron]", "Ag": "8 Sr (6 at 3.27 to 3.45 and 2 at 3.88 to 3.93 Å)"}, "lowest_mixture_of_other_formulas": [{"formula": "Sr4Pt", "space_group": "Cmce", "share_of_atoms": 0.556, "formation_energy_eV_per_atom": -0.469, "structure_is_from": "Alexandria"}, {"formula": "SrAg", "space_group": "Pnma", "share_of_atoms": 0.444, "formation_energy_eV_per_atom": -0.289, "structure_is_from": "the Materials Project"}], "energy_above_that_mixture_meV_per_atom": 22}, "structure": {"cell": {"a": 7.507, "b": 8.434, "c": 13.438, "beta": 124.29}, "sites": [["Sr", "4e", 0.0965, 0.1875, 0.4348], ["Sr", "4e", 0.2619, 0.6718, 0.4349], ["Sr", "4e", 0.3905, 0.0401, 0.2468], ["Pt", "2a", 0, 0, 0], ["Ag", "4e", 0.1964, 0.1125, 0.747]], "relaxed_in": "r²SCAN", "before_relaxation": {"source": "a calculated one from the Alexandria database", "space_group": "P2_1/c", "cell": {"a": 7.472, "b": 8.528, "c": 13.329, "beta": 124.04}, "sites": [["Sr", "4e", 0.0963, 0.1874, 0.4369], ["Sr", "4e", 0.2672, 0.6716, 0.4357], ["Sr", "4e", 0.3913, 0.0384, 0.2496], ["Pt", "2a", 0, 0, 0], ["Ag", "4e", 0.1929, 0.1144, 0.7452]]}}, "notes_on_the_results": {"notes": ["No lower state came from starting with parallel spins."]}, "run_times": {"relaxation_and_ground_state": ["The learned potential PET-MAD, first guess at the structure, which DFT may not use (18 atoms): 10 s on 4 vCPUs (AMD EPYC).", "Our DFT code, r²SCAN single point (18 atoms, 18 k-points, spin-polarised): 3.1 min on 4 vCPUs (AMD EPYC).", "Our DFT code, r²SCAN single point, 3 runs (18 atoms, 60 k-points, light settings): from 10 s to 31 s (spin-polarised) on 16 vCPUs (AMD EPYC), summing to 64 s.", "Our DFT code, r²SCAN relaxation, 2 runs (18 atoms): 32 s (60 k-points, 5 steps) and 36 s (140 k-points, 2 steps) on 16 vCPUs (AMD EPYC).", "Our DFT code, r²SCAN single point with band energies (18 atoms, 72 k-points, bands at 119 k-points): 46 s on 16 vCPUs (AMD EPYC).", "Our DFT code, r²SCAN single point with density of states (18 atoms, 36 k-points, 288-point k-mesh for the density of states): 21 s on 16 vCPUs (AMD EPYC).", "Our DFT code, r²SCAN+SOC single point with density of states (18 atoms, 36 k-points, 288-point k-mesh for the density of states): 1.9 min on 16 vCPUs (AMD EPYC).", "Together these used 97 vCPU-minutes."]}}